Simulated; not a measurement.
{"property": "core-level binding energies and their shifts (XPS)", "surface": "bare Co(0001)", "species": "Pt(MeCp)Me3 (trimethyl(methylcyclopentadienyl)platinum), after a reaction on the surface. It is split into C7H10Pt (bonded to the surface's Co) and 2 × CH3 (bonded to the surface's Co). Within the adsorbate 5 Pt–C bonds opened.", "structure_from": "r²SCAN+rVV10 in our DFT code relaxed it, after a search with a learned potential. That search was for the whole adsorbate and met this product on the way, so other products may lie lower, and the barrier to it wasn't calculated. In that functional it lies at -2.61 eV from the clean slab and the free adsorbate.", "series": ["Core levels of the products of the adsorption of Pt(MeCp)Me3 on the close-packed faces of bare metals, changing the metal", "Core levels of the products of the adsorption of Pt(MeCp)Me3 on the metals, nitrides and oxides that meet in selective deposition, changing the surface"], "slab": "The slab was cut from the bulk crystal, with 4 atomic layers. The lowest 2 are held at the bulk's places. Here its cell has 64 Co, Pt, 9 C and 16 H in all, on 0.84 nm², which makes 1.19 of the added species per nm².", "definition": "A binding energy is the energy that takes one electron out of that atom's core shell, with the other electrons relaxed and the nuclei held, as in the main line of an X-ray photoelectron spectrum (XPS). It counts from the Fermi level. For a shift from a gas, the clean face's work function is added. A shift is this line less the other, so that a positive one is a higher binding energy. Its initial-state part is the change in the depth of the shell's Kohn–Sham level without a hole, and its final-state part is the rest, which is negative where the hole is better screened. Satellites, multiplets and vibrations are left out.", "method": "Plane-wave PAW DFT in VASP 6.6.1, in r²SCAN, RPBE and PBEsol, all on that one structure, with a cutoff of 450 eV, real-space projectors, Gaussian smearing of 0.15 eV, a shifted 3×3 mesh, and the Coulomb kernel cut off across the vacuum. The PAW files are Co, Pt, C and H. Each energy is the difference of two self-consistent total energies, with and without the hole (ΔSCF). The hole is spherical and has no spin, and the rest of the core is frozen. The runs are spin-polarised, with a free moment. The electron goes to the Fermi level. Our own classical correction, for a charge and its mirror image with the calculated dipole, takes out the repulsion of the hole's periodic images. Charges are Bader's, from critic2, and count the hole's own. They're only a rough guide to a shift, since a hole makes its atom's basin swell, and the border between two atoms of one element moves easily. So a species' gain of Bader electrons overstates what the hole draws from the slab, most of all where its atom is bonded to the surface. A bond here is a distance within about 0.4 Å of the sum of two covalent radii.", "scale": "The calculation gives only differences, so each functional is made to match one measured line of each element, which no shift depends on: Pt 4f7/2 at 71.07 eV from the Fermi level in platinum (as given by NIST Technical Note 1289); C 1s at 290.84 eV in CH4 gas (as given by Wang and Chong, 2025); Co 2p3/2 at 778.06 eV from the Fermi level in CoTe₂ (as given by Shelke et al., 2025).", "known_errors": "Our lab check was on faces of metals, clean and with atoms or small molecules. r²SCAN missed 19 measured shifts of the substrate's own top atoms by 0.07 eV on average, or 20% of their mean size (RPBE by 0.06 eV and PBEsol by 0.06 eV), and by 0.1 at most, and had the right sign in 15 of the 15 of 0.2 eV or more. It missed 34 binding energies by 0.20 eV on average, or 0.05% (RPBE by 0.26 eV and PBEsol by 0.27 eV), and by 0.7 at most. In a change of those from one species or surface to another it missed by 0.29 eV, or 23% of the changes' mean size. That met our own marks. It had no case like this one, with such a species on this sort of substrate, so these values' errors may be larger. A transition metal's own line in a compound is less sure: r²SCAN missed 6 measured shifts of Ti, Cr, Fe and Co between gases by 0.45 eV on average, or 18% (HSE06 by 0.30 eV). The scale of Pt and Co is set in a metallic crystal, and carries over to other materials less well. On such scales r²SCAN's binding energies of gases were off from measurements by -0.1 to +0.1 eV for Sn, -1.2 to -0.3 eV for Ti, -1.1 to -0.3 eV for Cr, +0.3 to +0.4 eV for Fe and +0.2 to +0.9 eV for Co (at most 0.3%), and no other element was tested. A distance between such a line and another element's has that error too, and shifts between like compounds should be surer. On the molecules by which we chose the PAW files, r²SCAN's shifts differed on average from those of all-electron PySCF, whose whole core relaxes, by 0.03 eV for Pt (2%; 3 molecules; 0.05 eV in the final-state part alone), 0.05 eV for C (1%; 10 molecules; 0.03 eV in the final-state part alone) and 0.04 eV for Co (5%; 2 molecules; 0.17 eV in the final-state part alone). In tests on Al, Cu or Ru, a line moved by 0.02 eV on average and 0.07 at most with the holes twice as far apart, at the same coverage (6 holes, in PBEsol); by 0.01 eV on average and 0.02 at most with a finer k-mesh (6 holes, in PBEsol); by 0.04 eV on average and 0.14 at most with a cutoff of 600 eV and exact projectors (6 holes, in r²SCAN). At the top of a tall species the holes' distance moved one by 0.11 eV. No thicker slab of a metal was tested. No shift of a surface species from a free molecule was checked against measurements, and such a one also has the error of the face's vacuum level. The lines are for this coverage, and include the field of the species in the other cells. In three PBEsol tests outside metals, a quarter of the coverage moved a line by 0.14 to 0.37 eV, or 14 to 27% of the species' change to the vacuum level. A line also depends on its structure: bonds 0.02 Å shorter moved one molecule's Hf 4f by 0.22 eV.", "substrate": {"about": "Its own lines are of a hole in a supercell of 36 atoms of the bulk crystal, at the slab's calculated lattice. The scales' crystals have lattices of their own, so even a pure metal's line can differ a little from the one that sets its scale.", "binding_energy_eV": {"Co 2p3/2": {"r²SCAN": 778.42, "RPBE": 778.29, "PBEsol": 778.35}}, "clean_face's_work_function_eV": {"r²SCAN": 5.01, "RPBE": 4.78, "PBEsol": 5.1}, "work_function_with_the_species_in_r²SCAN_eV": 3.75}, "lines": [{"line": "Pt 4f7/2", "atom": "Pt1", "which_is": "Pt in C7H10Pt, bonded to 3 C, and to 3 Co of the surface", "atoms_like_it_with_itself": 1, "bond_lengths_ang": {"C": [2.08, 2.2, 2.27], "surface Co": [2.36, 2.56, 2.67]}, "height_over_the_clean_face's_outermost_heavy_atom_ang": 2.1, "binding_energy_eV": {"r²SCAN": 71.41, "RPBE": 71.33, "PBEsol": 71.29}, "shifts": [{"from": "free Pt(MeCp)Me3's Pt bonded to 8 C", "eV": {"r²SCAN": -2.57, "RPBE": -2.61, "PBEsol": -2.31}, "initial-state_part_in_r²SCAN_eV": 0.4, "final-state_part_in_r²SCAN_eV": -2.97}], "in_r²SCAN": {"bader_charge_without_and_with_the_hole_e": [-0.16, -0.11], "species'_gain_of_bader_electrons_with_the_hole": 0.96, "correction_for_the_hole's_images_already_included_eV": 0.0}}, {"line": "C 1s", "atom": "C2", "which_is": "C in CH3, bonded to 3 H, and to 3 Co of the surface", "atoms_like_it_with_itself": 2, "bond_lengths_ang": {"H": [1.1, 1.11, 1.11], "surface Co": [2.09, 2.17, 2.3]}, "height_over_the_clean_face's_outermost_heavy_atom_ang": 1.7, "binding_energy_eV": {"r²SCAN": 283.56, "RPBE": 283.66, "PBEsol": 283.71}, "shifts": [{"from": "free Pt(MeCp)Me3's C bonded to 3 H and Pt", "eV": {"r²SCAN": -0.7, "RPBE": -0.82, "PBEsol": -0.56}, "initial-state_part_in_r²SCAN_eV": 1.83, "final-state_part_in_r²SCAN_eV": -2.53}], "in_r²SCAN": {"bader_charge_without_and_with_the_hole_e": [-0.5, -1.24], "species'_gain_of_bader_electrons_with_the_hole": 0.78, "range_of_the_like_atoms'_initial-state_shifts_from_this_one_eV": [0.0, 0.26], "correction_for_the_hole's_images_already_included_eV": 0.0}}, {"line": "C 1s", "atom": "C3", "which_is": "C in C7H10Pt, bonded to H and 2 C, and to 2 Co of the surface", "atoms_like_it_with_itself": 1, "bond_lengths_ang": {"H": [1.13], "C": [1.47, 1.48], "surface Co": [2.15, 2.23]}, "height_over_the_clean_face's_outermost_heavy_atom_ang": 2.0, "binding_energy_eV": {"r²SCAN": 284.17, "RPBE": 284.28, "PBEsol": 284.39}, "shifts": [{"from": "free Pt(MeCp)Me3's C bonded to H, 2 C and Pt (the mean of 2 such atoms, at 290.23 eV in r²SCAN, which lie from 290.20 to 290.27)", "eV": {"r²SCAN": -1.04, "RPBE": -1.1, "PBEsol": -0.85}, "initial-state_part_in_r²SCAN_eV": 1.47, "final-state_part_in_r²SCAN_eV": -2.51}], "in_r²SCAN": {"bader_charge_without_and_with_the_hole_e": [-0.29, -1.18], "species'_gain_of_bader_electrons_with_the_hole": 0.87, "correction_for_the_hole's_images_already_included_eV": 0.0}}, {"line": "C 1s", "atom": "C4", "which_is": "C in C7H10Pt, bonded to H, 2 C and Pt", "atoms_like_it_with_itself": 1, "bond_lengths_ang": {"H": [1.09], "C": [1.43, 1.48], "Pt": [2.2]}, "height_over_the_clean_face's_outermost_heavy_atom_ang": 2.7, "binding_energy_eV": {"r²SCAN": 284.17, "RPBE": 284.21, "PBEsol": 284.3}, "shifts": [{"from": "free Pt(MeCp)Me3's C bonded to H, 2 C and Pt (the mean of 2 such atoms, at 289.99 eV in r²SCAN)", "eV": {"r²SCAN": -0.8, "RPBE": -0.94, "PBEsol": -0.71}, "initial-state_part_in_r²SCAN_eV": 1.59, "final-state_part_in_r²SCAN_eV": -2.39}], "in_r²SCAN": {"bader_charge_without_and_with_the_hole_e": [-0.13, -1.17], "species'_gain_of_bader_electrons_with_the_hole": 0.86, "correction_for_the_hole's_images_already_included_eV": -0.01}}, {"line": "C 1s", "atom": "C5", "which_is": "C in C7H10Pt, bonded to 3 H and Pt", "atoms_like_it_with_itself": 1, "bond_lengths_ang": {"H": [1.09, 1.09, 1.09], "Pt": [2.08]}, "height_over_the_clean_face's_outermost_heavy_atom_ang": 3.4, "binding_energy_eV": {"r²SCAN": 283.15, "RPBE": 283.29, "PBEsol": 283.33}, "shifts": [{"from": "free Pt(MeCp)Me3's C bonded to 3 H and Pt", "eV": {"r²SCAN": -1.11, "RPBE": -1.19, "PBEsol": -0.95}, "initial-state_part_in_r²SCAN_eV": 1.2, "final-state_part_in_r²SCAN_eV": -2.31}], "in_r²SCAN": {"bader_charge_without_and_with_the_hole_e": [-0.16, -1.07], "species'_gain_of_bader_electrons_with_the_hole": 0.87, "correction_for_the_hole's_images_already_included_eV": -0.03}}, {"line": "C 1s", "atom": "C6", "which_is": "C in C7H10Pt, bonded to 3 C and Pt", "atoms_like_it_with_itself": 1, "bond_lengths_ang": {"C": [1.43, 1.45, 1.5], "Pt": [2.27]}, "height_over_the_clean_face's_outermost_heavy_atom_ang": 3.8, "binding_energy_eV": {"r²SCAN": 284.22, "RPBE": 284.26, "PBEsol": 284.4}, "shifts": [{"from": "free Pt(MeCp)Me3's C bonded to 3 C and Pt", "eV": {"r²SCAN": -1.3, "RPBE": -1.41, "PBEsol": -1.18}, "initial-state_part_in_r²SCAN_eV": 1.03, "final-state_part_in_r²SCAN_eV": -2.33}], "in_r²SCAN": {"bader_charge_without_and_with_the_hole_e": [-0.07, -1.18], "species'_gain_of_bader_electrons_with_the_hole": 0.92, "correction_for_the_hole's_images_already_included_eV": -0.03}}, {"line": "C 1s", "atom": "C7", "which_is": "C in C7H10Pt, bonded to H and 2 C", "atoms_like_it_with_itself": 2, "bond_lengths_ang": {"H": [1.08], "C": [1.37, 1.45]}, "height_over_the_clean_face's_outermost_heavy_atom_ang": 3.7, "binding_energy_eV": {"r²SCAN": 283.69, "RPBE": 283.7, "PBEsol": 283.78}, "shifts": [{"from": "free Pt(MeCp)Me3's C bonded to H, 2 C and Pt (the mean of 2 such atoms, at 289.99 eV in r²SCAN)", "eV": {"r²SCAN": -1.29, "RPBE": -1.45, "PBEsol": -1.24}, "initial-state_part_in_r²SCAN_eV": 0.9, "final-state_part_in_r²SCAN_eV": -2.19}], "in_r²SCAN": {"bader_charge_without_and_with_the_hole_e": [-0.04, -1.23], "species'_gain_of_bader_electrons_with_the_hole": 0.86, "range_of_the_like_atoms'_initial-state_shifts_from_this_one_eV": [0.0, 0.25], "correction_for_the_hole's_images_already_included_eV": -0.03}}, {"line": "C 1s", "atom": "C8", "which_is": "C in C7H10Pt, bonded to 3 H and C", "atoms_like_it_with_itself": 1, "bond_lengths_ang": {"H": [1.09, 1.09, 1.09], "C": [1.5]}, "height_over_the_clean_face's_outermost_heavy_atom_ang": 5.1, "doubt": "With a hole in every cell the work function is under 2 eV, so the species probably draws too many electrons. In one such test, putting the holes twice as far apart cut those by 30%, and the line by 0.11 eV. The hole draws much of an electron from the slab, although it lies over 4 Å above the surface. That state may be weak in a spectrum, whose main line would then lie higher.", "binding_energy_eV": {"r²SCAN": 285.17, "RPBE": 285.26, "PBEsol": 285.18}, "shifts": [{"from": "free Pt(MeCp)Me3's C bonded to 3 H and C", "eV": {"r²SCAN": -0.62, "RPBE": -0.69, "PBEsol": -0.52}, "initial-state_part_in_r²SCAN_eV": 1.04, "final-state_part_in_r²SCAN_eV": -1.66}], "in_r²SCAN": {"bader_charge_without_and_with_the_hole_e": [0.05, -1.1], "species'_gain_of_bader_electrons_with_the_hole": 0.87, "correction_for_the_hole's_images_already_included_eV": -0.24}}, {"line": "Co 2p3/2", "atom": "Co9", "which_is": "surface Co bonded to H and 9 Co, and to C of the species", "atoms_like_it_with_itself": 1, "bond_lengths_ang": {"H": [1.84], "Co": "2.41 to 2.51", "species C": [2.23]}, "height_over_the_clean_face's_outermost_heavy_atom_ang": 0.1, "doubt": "The atom has a moment, so its measured line is split by the hole's spin, and this is only about the mean of those parts.", "binding_energy_eV": {"r²SCAN": 778.4, "RPBE": 778.19, "PBEsol": 778.24}, "shifts": [{"from": "the substrate's own line", "eV": {"r²SCAN": -0.02, "RPBE": -0.1, "PBEsol": -0.11}, "initial-state_part_in_r²SCAN_eV": -0.1, "final-state_part_in_r²SCAN_eV": 0.08}], "in_r²SCAN": {"bader_charge_without_and_with_the_hole_e": [0.06, -0.04], "moment_without_and_with_the_hole_muB": [1.76, 0.48], "correction_for_the_hole's_images_already_included_eV": 0.0}}, {"line": "Co 2p3/2", "atom": "Co10", "which_is": "surface Co bonded to 9 Co, and to C and Pt of the species", "atoms_like_it_with_itself": 2, "bond_lengths_ang": {"Co": "2.42 to 2.55", "species C": [2.15], "species Pt": [2.67]}, "height_over_the_clean_face's_outermost_heavy_atom_ang": 0.2, "doubt": "The atom has a moment, so its measured line is split by the hole's spin, and this is only about the mean of those parts.", "binding_energy_eV": {"r²SCAN": 778.28, "RPBE": 778.14, "PBEsol": 778.19}, "shifts": [{"from": "the substrate's own line", "eV": {"r²SCAN": -0.14, "RPBE": -0.16, "PBEsol": -0.16}, "initial-state_part_in_r²SCAN_eV": -0.11, "final-state_part_in_r²SCAN_eV": -0.03}], "in_r²SCAN": {"bader_charge_without_and_with_the_hole_e": [0.13, 0.02], "moment_without_and_with_the_hole_muB": [1.69, 0.37], "range_of_the_like_atoms'_initial-state_shifts_from_this_one_eV": [0.0, 0.09], "correction_for_the_hole's_images_already_included_eV": 0.0}}, {"line": "Co 2p3/2", "atom": "Co11", "which_is": "surface Co bonded to 9 Co, and to C of the species", "atoms_like_it_with_itself": 5, "bond_lengths_ang": {"Co": "2.37 to 2.53", "species C": [2.16]}, "height_over_the_clean_face's_outermost_heavy_atom_ang": 0.0, "doubt": "The atom has a moment, so its measured line is split by the hole's spin, and this is only about the mean of those parts.", "binding_energy_eV": {"r²SCAN": 778.34, "RPBE": 778.16, "PBEsol": 778.22}, "shifts": [{"from": "the substrate's own line", "eV": {"r²SCAN": -0.08, "RPBE": -0.13, "PBEsol": -0.13}, "initial-state_part_in_r²SCAN_eV": -0.12, "final-state_part_in_r²SCAN_eV": 0.04}], "in_r²SCAN": {"bader_charge_without_and_with_the_hole_e": [0.14, 0.01], "moment_without_and_with_the_hole_muB": [1.83, 0.51], "range_of_the_like_atoms'_initial-state_shifts_from_this_one_eV": [0.0, 0.08], "correction_for_the_hole's_images_already_included_eV": 0.0}}, {"line": "Co 2p3/2", "atom": "Co12", "which_is": "surface Co bonded to 9 Co, and to Pt of the species", "atoms_like_it_with_itself": 1, "bond_lengths_ang": {"Co": "2.33 to 2.53", "species Pt": [2.36]}, "height_over_the_clean_face's_outermost_heavy_atom_ang": -0.1, "doubt": "The atom has a moment, so its measured line is split by the hole's spin, and this is only about the mean of those parts.", "binding_energy_eV": {"r²SCAN": 778.51, "RPBE": 778.3, "PBEsol": 778.35}, "shifts": [{"from": "the substrate's own line", "eV": {"r²SCAN": 0.1, "RPBE": 0.01, "PBEsol": 0.0}, "initial-state_part_in_r²SCAN_eV": 0.15, "final-state_part_in_r²SCAN_eV": -0.05}], "in_r²SCAN": {"bader_charge_without_and_with_the_hole_e": [0.04, -0.09], "moment_without_and_with_the_hole_muB": [1.86, 0.48], "correction_for_the_hole's_images_already_included_eV": 0.0}}], "agreement_of_the_functionals": {"shifts_whose_sign_they_agree_on": 9, "shifts_whose_sign_they_disagree_on": 0, "other_shifts_within_0.1_eV_of_zero_in_one_or_more": 3, "their_mean_span": "0.18 eV, or 22% of the shifts' mean size"}, "clean_face's_top_atoms'_binding_energies_in_r²SCAN_eV": ["Co bonded to 9 Co, 0.0 Å deep: 778.28", "Co bonded to 12 Co, 1.9 Å deep: 778.47"], "structure": {"about": "In Å, with z along the outward normal. The atoms with lines are numbered, and the rest of the species and the slab's nearest atoms follow.", "cell_ang": [[9.853, 0.0, 0.0], [-4.927, 8.533, 0.0], [0.0, 0.0, 22.0]], "atoms": ["Pt1 0.00 0.00 0.00", "C2 2.46 2.20 -0.36", "C3 -2.68 1.38 -0.12", "C4 -2.09 0.24 0.63", "C5 1.49 -0.67 1.29", "C6 -1.30 0.74 1.71", "C7 -1.32 2.18 1.60", "C8 -1.05 0.02 3.01", "Co9 -3.85 1.26 -2.01", "Co10 -1.43 1.26 -1.86", "Co11 -0.13 -5.10 -2.06", "Co12 -0.18 -0.90 -2.18", "C -2.15 2.57 0.58", "H -2.57 -0.73 0.63", "H -0.10 0.31 3.46", "H -1.04 -1.06 2.86", "H -1.84 0.26 3.72", "H -0.78 2.85 2.26", "H -2.42 3.59 0.34", "H -3.81 1.32 -0.17", "H 1.72 0.11 2.01", "H 2.41 -0.93 0.75", "H 1.13 -1.56 1.82", "H 2.54 3.25 -0.01", "H 3.35 1.66 0.03", "H 1.59 1.77 0.17", "C -0.15 -3.72 -0.40", "H -0.13 -4.73 0.04", "H 0.72 -3.17 0.01", "H -1.04 -3.20 0.01", "Co 2.27 3.41 -2.05", "Co 3.55 1.29 -2.00", "Co -1.38 -3.02 -2.04", "Co 1.06 -3.02 -2.03", "Co 1.07 1.29 -1.94", "Co -0.17 -2.31 -4.03", "Co -1.41 -0.13 -4.00", "Co 1.07 -0.14 -3.99", "Co 1.07 -4.43 -3.99", "Co -1.40 -4.43 -3.99", "Co -0.16 -6.56 -3.97", "Co -2.63 1.97 -3.96", "Co -3.88 -0.15 -3.99", "Co -2.57 3.42 -2.09", "Co -2.63 -0.91 -2.11", "Co 2.27 -0.88 -1.99", "Co -5.11 -0.87 -2.08", "Co -0.17 3.41 -2.09", "Co -0.17 1.96 -3.94", "Co 3.53 -2.97 -2.10", "Co 2.28 -2.27 -3.98", "Co -2.62 -2.29 -4.01", "Co -3.86 -2.99 -2.11", "Co -6.34 -0.15 -3.96"]}, "run_times": ["the ground state of a slab in VASP, in PBEsol and then RPBE and then r²SCAN (90 atoms): 4,693 s on 16 vCPUs (AMD EPYC).", "a core hole of a slab in VASP, in PBEsol and then RPBE and then r²SCAN, 12 runs (90 atoms): 3,780 to 8,240 s each on 16 vCPUs (AMD EPYC, Intel Xeon)."]}